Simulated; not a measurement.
{"formula": "Cs2NpO2Cl4", "space_group": "C2/m", "property": "Mössbauer parameters", "of": {"nucleus": "237Np"}, "method": {"name": "r²SCAN", "program": "dft", "known_error": "In our tests its isomer shifts missed 6 measured ones by 6 mm/s on average, of a range of 92."}, "notes": ["The parameters are for atoms at rest. They are calculated with harder PAW data than usual. Velocities are for the γ ray of 59.54 keV. They are calculated without the U, on the structure and in the magnetic order that r²SCAN+U gave. The coupling is eQVzz, for the ground level's tabulated quadrupole moment Q of +3886 mb (Stone, IAEA, INDC(NDS)-0833, 2021).", "The isomer shift is against NpAl₂, from the density at the nucleus by a straight line that is fitted to the measured shifts of 6 sites. So few sites, of which only one is in a metal, make the known error itself unsure. The one of Np(VI) was missed by 16 mm/s when it was left out of the fit. We haven't compared this nucleus's calculated couplings with measured ones.", "Spin–orbit coupling is left out, which can move the gradients at and beside Np. In our tests it moved some heavy elements' by next to nothing, and Bi's in Bi₂Se₃ by over half.", "The gradients are those of the magnetic state, whose order, uneven filling of the orbitals or slight distortion can give a site a gradient or an asymmetry that the structure's symmetry forbids.", "The remaining notes are on the crystal's structure and ground state.", "The ground state's moments on neptunium are the spins alone, without the orbital moments that spin–orbit coupling brings. The real moments on neptunium, and their order, may be quite different, or they may vanish.", "With spin–orbit coupling a gap in r²SCAN+U is usually too narrow, so it needn't be nearer the real one than the gap without.", "r²SCAN+U can choose the wrong magnetic order, or give one to a crystal that really has none."], "caution": "The crystal's structure or ground state is in some doubt; see the notes after the results.", "structure": {"cell": {"a": 11.988, "b": 7.691, "c": 5.871, "beta": 100.35}, "sites": [["Cs", "4i", 0.3344, 0, 0.6792], ["Np", "2a", 0, 0, 0], ["O", "4i", 0.1159, 0, 0.2304], ["Cl", "8j", 0.1, 0.2508, 0.7957]], "relaxed_in": "r²SCAN+U (U = 1 eV on Np)", "starting_structure": "a calculated one from the Alexandria database"}, "values": {"sites": {"Np": {"isomer_shift_mm_per_s": -45, "quadrupole_coupling_mm_per_s": null}}}, "ground_state": {"method": "r²SCAN+U", "program": "dft", "energy_above_hull_meV_per_atom": 0, "magnetic_order": "ferromagnetic", "kind_of_order_is_decided_in_this_method": false}, "notes_on_the_results": {"notes": ["At Np the calculation gives a quadrupole coupling eQVzz of +177.46 mm/s, from Vzz = +90.7 towards a neighbouring O and η = 0.10, with Vzz in 10²¹ V/m².", "No quadrupole coupling is given as a value, since the f shell may be partly filled, and this calculation can't be relied on for which of its orbitals are filled.", "No hyperfine field is given, since at Np it usually comes mostly from the 5f electrons' orbital moment, which needs spin–orbit coupling.", "The remaining notes are on the crystal's structure and ground state.", "The magnetic order is undecided, since the lowest states are too close to rank with confidence.", "The gap depends on the order: in r²SCAN+U and on the same k-points, another state, with opposed spins and no net moment, has a gap that is 0.06 eV wider.", "The electrons with a U may settle in several states, and this is the lowest that a search found in this cell."]}, "run_times": {"this_property": ["r²SCAN single point (9 atoms, 36 k-points, spin-polarised): 39 s on 4 vCPUs (Intel Xeon).", "r²SCAN single point (9 atoms, 180 k-points, spin-polarised): 20 s on 16 vCPUs (Intel Xeon).", "r²SCAN single point with electric field gradients (9 atoms, 180 k-points, spin-polarised, 800 eV cutoff): 93 s on 16 vCPUs (Intel Xeon).", "Together these used 33 vCPU-minutes."]}}